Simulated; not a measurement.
{"formula": "Ba6RhP2I3", "space_group": "C2/m", "property": "spin–orbit splittings at the band edges", "method": {"name": "r²SCAN with spin–orbit coupling", "program": "dft", "known_error": "In our tests on 11 semiconductors with no atom heavier than tellurium, r²SCAN's split-off energies were typically 5% under the measured ones (in Carrier and Wei, arXiv:cond-mat/0403409), while its gaps are usually too narrow, and its spin splittings have had only one test against measurement (Sakano et al., arXiv:1205.3005)."}, "notes": ["The bands, and so the gap, were made self-consistent with spin–orbit coupling, with no atom moved.", "The crystal has an inversion, which with time reversal keeps every level twofold, so no band's spins are split.", "Coordinates of k are in the reciprocal axes of the conventional cell.", "The remaining notes are on the crystal's structure and ground state.", "In our tests on compounds of Rh, Ir, Pd, Pt or Au with oxygen or a halogen, the gap in r²SCAN+rVV10 was typically 30 to 50% narrower than HSE06's, which may itself be too wide."], "structure": {"cell": {"a": 8.065, "b": 13.967, "c": 8.69, "beta": 108.03}, "sites": [["Ba", "4i", 0.2588, 0, 0.802], ["Ba", "8j", 0.2282, 0.1624, 0.1973], ["Rh", "2a", 0, 0, 0], ["P", "4g", 0, 0.3335, 0], ["I", "2d", 0, 0.5, 0.5], ["I", "4h", 0, 0.1688, 0.5]], "relaxed_in": "r²SCAN+rVV10", "starting_structure": "a calculated one from the Alexandria database"}, "values": {"r²SCAN_gap_without_the_coupling_eV": 1.78, "r²SCAN_gap_with_the_coupling_eV": 1.77, "valence_top_at": "near k = (0.56, 0.02, 0.04)", "conduction_bottom_at": "zone-boundary point k = (0, 1, 0.5)", "valence_spin_splitting_meV": 0, "valence_spin_splitting_coefficient_α_eV_Å": 0, "conduction_spin_splitting_meV": 0, "conduction_spin_splitting_coefficient_α_eV_Å": 0}, "ground_state": {"method": "r²SCAN+rVV10", "program": "dft", "energy_above_hull_meV_per_atom": 0, "magnetic_order": "none"}, "notes_on_the_results": {"notes": ["Without the coupling, neither edge is a threefold level that lies clear of the other bands, so no split-off energy is given."]}, "run_times": {"this_property": ["r²SCAN single point, 2 runs (12 atoms): 16 s (3×3×3 k-mesh) and 61 s (100 k-points) on 4 vCPUs (Intel Xeon).", "r²SCAN single point with band energies, 2 runs (12 atoms, 3×3×3 k-mesh): 12 s (bands at 77 k-points) and 29 s (bands at 57 k-points) on 16 vCPUs (Intel Xeon).", "r²SCAN single point with band energies (12 atoms, 3×3×3 k-mesh, bands at 17 k-points): 26 s on 4 vCPUs (Intel Xeon).", "r²SCAN+SOC single point with band energies (12 atoms, 3×3×3 k-mesh, with a search for the band edges over many further k-points): 27 s on 16 vCPUs (Intel Xeon).", "Together these used 25 vCPU-minutes."]}}